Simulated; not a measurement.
{"formula": "Cs2AgScBr6", "space_group": "Fm-3m", "property": "relaxed structure and formation energy", "method": {"name": "r²SCAN+rVV10", "program": "dft"}, "notes": ["A learned potential took the relaxation's first steps, and DFT finished it. No distortion of lower symmetry was looked for, except any that an order of spins or orbitals brings, so the crystal may be unstable against one.", "The hull is built from a list of measured and predicted phases of these elements, in the same method. Most of those were relaxed by a learned potential and then loosely by DFT, which in a few left the potential's cell as it was.", "In our tests the cohesive energies of 22 transition metals missed by 0.4 eV per atom on average, and a compound carries its elements' errors in proportion.", "The formation energy is relative to bcc Cs, fcc Ag, hcp Sc (ferromagnetic in r²SCAN+rVV10, unlike the real metal; the moments lower that metal by about 40 meV per Sc atom) and solid Br₂.", "Our list of phases has no other structure of this formula, so none was compared.", "The relaxed crystal is itself among the listed phases, one from the Materials Project.", "r²SCAN+rVV10 puts Cu's and Ag's filled d levels too high, so such a compound's gap is typically 1 to 2 eV too narrow, and can close."], "values": {"formation_energy_eV_per_atom": -1.754, "energy_above_hull_meV_per_atom": 0, "cohesive_energy_eV_per_atom": 3.54, "band_gap_eV": 3.18, "gap_is_direct": false, "least_direct_gap_eV": 3.21, "density_g_per_cm3": 4.59, "volume_Å3_per_atom": 32.47, "magnetic_order": "none", "dimensions_of_bonding": 3, "is_polar": false, "nearest_neighbours_Å": {"Sc–Br": 2.64, "Ag–Br": 2.81, "Cs–Br": 3.86}, "neighbours": {"Cs": "12 Br at 3.86 Å [CsBr₁₂ cuboctahedron]", "Ag": "6 Br at 2.81 Å [AgBr₆ octahedron]", "Sc": "6 Br at 2.64 Å [ScBr₆ octahedron]", "Br": "1 Sc at 2.64 Å, 1 Ag at 2.81 Å (Sc–Br–Ag 180°) and 4 Cs at 3.86 Å"}, "lowest_mixture_of_other_formulas": [{"formula": "Cs3Sc2Br9", "space_group": "P6_3/mmc", "share_of_atoms": 0.7, "formation_energy_eV_per_atom": -2.08, "structure_is_from": "the Materials Project"}, {"formula": "CsAgBr2", "space_group": "Cmcm", "share_of_atoms": 0.2, "formation_energy_eV_per_atom": -1.254, "structure_is_from": "the Materials Project"}, {"formula": "AgBr", "space_group": "Fm-3m", "share_of_atoms": 0.1, "formation_energy_eV_per_atom": -0.436, "structure_is_from": "the Materials Project"}], "energy_above_that_mixture_meV_per_atom": -4}, "structure": {"cell": {"a": 10.91}, "sites": [["Cs", "8c", 0.25, 0.25, 0.25], ["Ag", "4a", 0, 0, 0], ["Sc", "4b", 0.5, 0.5, 0.5], ["Br", "24e", 0.2578, 0, 0]], "relaxed_in": "r²SCAN+rVV10", "before_relaxation": {"source": "a calculated one from the Materials Project", "space_group": "Fm-3m", "cell": {"a": 11.164}, "sites": [["Cs", "8c", 0.25, 0.25, 0.25], ["Ag", "4a", 0, 0, 0], ["Sc", "4b", 0.5, 0.5, 0.5], ["Br", "24e", 0.2601, 0, 0]]}}, "notes_on_the_results": {"notes": ["Through its 6 Br, Ag shares corners with 6 Sc. Through its 6 Br, Sc shares corners with 6 Ag. That count leaves out Cs.", "No moments survive from a start with parallel spins.", "The band gap is indirect, from L to X. The least direct gap lies at L."], "on_the_method": {"known_error": "On compounds with a large volume per atom in our tests, it missed measured formation enthalpies by 0.06 eV per atom and volumes by 1.7% on average. Its competing phases and elements may have used any of our builds. Put on one zero, their energies agreed within 0.13 meV per atom in nine of ten, but about one magnetic run in fifty ended in another state."}}, "run_times": {"relaxation_and_ground_state": ["The learned potential PET-MAD, first guess at the structure, which DFT may not use (10 atoms): 11 s on 4 vCPUs (Intel Xeon).", "r²SCAN+rVV10 single point, 2 runs (10 atoms): 7 s (3×3×3 k-mesh, spin-polarised) and 8 s (5×5×5 k-mesh) on 4 vCPUs (AMD EPYC).", "r²SCAN+rVV10 relaxation (10 atoms, 3×3×3 k-mesh, 5 steps): 11 s on 4 vCPUs (AMD EPYC).", "r²SCAN+rVV10 single point with band energies, 2 runs (10 atoms, 3×3×3 k-mesh): 5 s (bands at 7 k-points) and 10 s (bands at 22 k-points) on 4 vCPUs (AMD EPYC).", "Together these used 3.5 vCPU-minutes."]}}